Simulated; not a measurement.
{"formula": "RuPS", "space_group": "P2_1", "property": "relaxed structure and formation energy", "method": {"name": "r²SCAN", "program": "dft", "known_error": "On compounds other than oxides and halides in our tests, it missed measured formation enthalpies by 0.06 eV per atom and volumes by 1.6% on average. Its competing phases and elements may have used any of our builds. Put on one zero, their energies agreed within 0.13 meV per atom in nine of ten, but about one magnetic run in fifty ended in another state."}, "notes": ["A learned potential took the relaxation's first steps, and DFT finished it. No distortion of lower symmetry was looked for, except any that an order of spins or orbitals brings, so the crystal may be unstable against one.", "The hull is built from a list of measured and predicted phases of these elements, in the same method. Most of those were relaxed by a learned potential and then loosely by DFT, which in a few left the potential's cell as it was.", "In our tests the cohesive energies of 22 transition metals missed by 0.4 eV per atom on average, and a compound carries its elements' errors in proportion.", "A label such as Ru1 counts that element's sites, in the structure's order.", "The formation energy is relative to hcp Ru, black P (measured enthalpies usually start from red P or else from white P, which lies higher) and orthorhombic S₈.", "The gap in r²SCAN is typically 20 to 30% too narrow, by our tests."], "values": {"formation_energy_eV_per_atom": -0.729, "energy_above_hull_meV_per_atom": 47, "cohesive_energy_eV_per_atom": 4.94, "band_gap_eV": 1.11, "gap_is_direct": false, "least_direct_gap_eV": 1.48, "density_g_per_cm3": 6.01, "volume_Å3_per_atom": 15.11, "magnetic_order": "none", "dimensions_of_bonding": 3, "is_polar": true, "nearest_neighbours_Å": {"P–S": 2.22, "Ru–P": 2.27}, "neighbours": {"Ru1": "3 P (1 at 2.30, 1 at 2.37 and 1 at 2.43 Å), 3 S (1 at 2.31, 1 at 2.35 and 1 at 2.43 Å) and 1 Ru at 2.84 Å [RuP₃S₃ octahedron, angles 80 to 104°]", "Ru2": "3 P (1 at 2.27, 1 at 2.31 and 1 at 2.42 Å), 3 S (1 at 2.32, 1 at 2.41 and 1 at 2.45 Å) and 1 Ru at 2.84 Å [RuP₃S₃ octahedron, angles 81 to 104°]", "P1": "1 S at 2.22 Å and 3 Ru (1 at 2.27, 1 at 2.30 and 1 at 2.31 Å)", "P2": "1 S at 2.22 Å and 3 Ru (1 at 2.37, 1 at 2.42 and 1 at 2.43 Å)", "S1": "1 P at 2.22 Å and 3 Ru (1 at 2.31, 1 at 2.32 and 1 at 2.35 Å)", "S2": "1 P at 2.22 Å and 3 Ru (1 at 2.41, 1 at 2.43 and 1 at 2.45 Å)"}, "lowest_mixture_of_other_formulas": [{"formula": "RuP2", "space_group": "Pnnm", "share_of_atoms": 0.5, "formation_energy_eV_per_atom": -0.69, "structure_is_from": "the Materials Project"}, {"formula": "RuS2", "space_group": "Pa-3", "share_of_atoms": 0.5, "formation_energy_eV_per_atom": -0.703, "structure_is_from": "the Materials Project"}], "energy_above_that_mixture_meV_per_atom": -33}, "measured": ["Measured on RuPS (arsenopyrite type, P21/c): density 6.04 g/cm³ (298 K, X-ray density)."], "structure": {"cell": {"a": 5.777, "b": 5.774, "c": 5.849, "beta": 111.7}, "sites": [["Ru", "2a", 0.2252, 0, 0.458], ["Ru", "2a", 0.2243, 0.4962, 0.9607], ["P", "2a", 0.1615, 0.1296, 0.0676], ["P", "2a", 0.3427, 0.6228, 0.3833], ["S", "2a", 0.1641, 0.3815, 0.5631], ["S", "2a", 0.3411, 0.8891, 0.8862]], "relaxed_in": "r²SCAN", "before_relaxation": {"source": "a calculated one from the Alexandria database", "space_group": "P2_1", "cell": {"a": 5.794, "b": 5.797, "c": 5.875, "beta": 111.59}, "sites": [["Ru", "2a", 0.2254, 0, 0.4581], ["Ru", "2a", 0.2257, 0.4974, 0.9599], ["P", "2a", 0.1615, 0.1306, 0.0671], ["P", "2a", 0.3433, 0.624, 0.3815], ["S", "2a", 0.1648, 0.3811, 0.5622], ["S", "2a", 0.3412, 0.8883, 0.8848]]}}, "notes_on_the_results": {"notes": ["Through its 3 S, each Ru shares corners with 6 Ru (Ru–S–Ru 76 to 123°). That count leaves out P.", "The crystal lies 47 meV per atom above another structure of this formula, one from our own calculations in space group P2_1/c. That structure has a formation energy of −0.777 eV per atom and 15.2 Å³ per atom, and is listed with 12 atoms in its primitive cell. On its own mesh of k-points, that structure's gap is 1.4 eV in r²SCAN.", "Another structure of this formula, one from the Materials Project in space group P2_1/c, lies 44 meV per atom above the crystal.", "The relaxed crystal is itself among the listed phases, one from Alexandria.", "No moments survive from a start with parallel spins.", "The band gap is indirect, from the zone-boundary point k = (0.5, 0, 0) to Γ. The least direct gap lies at a point near k = (0.05, 0.43, −0.33). Here k is in the reciprocal axes of the conventional cell."]}, "run_times": {"relaxation_and_ground_state": ["The learned potential PET-MAD, first guess at the structure, which DFT may not use (12 atoms): 20 s on 4 vCPUs (Intel Xeon).", "r²SCAN single point, 2 runs (12 atoms): 17 s (48 k-points, spin-polarised) and 25 s (240 k-points) on 4 vCPUs (AMD EPYC).", "r²SCAN relaxation (12 atoms, 48 k-points, 7 steps): 17 s on 4 vCPUs (AMD EPYC).", "r²SCAN single point with band energies (12 atoms, 48 k-points, bands at 156 k-points): 12 s on 16 vCPUs (AMD EPYC).", "r²SCAN single point with band energies (12 atoms, 48 k-points, bands at 91 k-points): 24 s on 4 vCPUs (AMD EPYC).", "Together these used 10 vCPU-minutes."]}}